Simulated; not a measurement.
{"formula": "MgCr3O9", "space_group": "Cc", "property": "band gap and magnetic moments under pressure", "method": {"name": "r²SCAN+U (U = 1 eV on Cr), from cells of slightly less and more volume with the shape and atoms relaxed, at 0 K", "program": "dft", "known_error": "In our tests of r²SCAN on nine mostly stiff crystals without moments, the gap's dE/d ln V was on average 1.0 eV from the measured one and its dE/dP 7 meV per GPa, though a soft crystal's error per GPa can be many times that, and those tests say nothing of a magnet's slopes."}, "notes": ["The remaining notes are on the crystal's structure and ground state.", "r²SCAN+U can choose the wrong magnetic order, or give one to a crystal that really has none."], "caution": "Some of these results are doubtful; see the notes after them.", "structure": {"cell": {"a": 14.083, "b": 6.936, "c": 10.163, "beta": 126.91}, "sites": [["Mg", "4a", 0, 0.2337, 0], ["Cr", "4a", 0.1297, 0.4167, 0.8209], ["Cr", "4a", 0.2606, 0.0494, 0.7687], ["Cr", "4a", 0.3686, 0.3981, 0.6799], ["O", "4a", 0.0296, 0.342, 0.8394], ["O", "4a", 0.0873, 0.4638, 0.1574], ["O", "4a", 0.1438, 0.0447, 0.1061], ["O", "4a", 0.2301, 0.4429, 0.4925], ["O", "4a", 0.2238, 0.2151, 0.8529], ["O", "4a", 0.3397, 0.1154, 0.4012], ["O", "4a", 0.3443, 0.1567, 0.7219], ["O", "4a", 0.3878, 0.4639, 0.3212], ["O", "4a", 0.4733, 0.3916, 0.659]], "relaxed_in": "r²SCAN+U (U = 1 eV on Cr)", "starting_structure": "a calculated one from the Alexandria database"}, "values": {"gap_slope_with_pressure_meV_per_GPa": -7.2, "gap_slope_with_log_volume_eV": 0.16, "least_direct_gap_slope_with_log_volume_eV": 0.17, "log_moment_slope_with_log_volume": -0.17, "hydrostatic_bulk_modulus_GPa": 22.8}, "ground_state": {"method": "r²SCAN+U", "program": "dft", "energy_above_hull_meV_per_atom": 113, "band_gap_eV": 0.89, "magnetic_order": "antiferromagnetic"}, "notes_on_the_results": {"notes": ["With 2% less and more volume (steps of 0.02 in ln V), and the shape and atoms relaxed, in the same magnetic order, the pressure changes by +0.47 and −0.44 GPa, which is a bulk modulus of 22.8 GPa. Each 1% of volume changes a by 0.40%, b by 0.19% and c by 0.36%, and the angles too.", "The r²SCAN+U gap changes by −3 meV when squeezed and by +4 meV when stretched, so dE/d ln V is 0.16 eV and dE/dP is −7.2 meV per GPa.", "The least direct gap changes by −3 meV when squeezed and by +4 meV when stretched, so its dE/d ln V is 0.17 eV and its dE/dP is −7.6 meV per GPa.", "The integral of the spin density's size, which is 0.18 μB per atom, changes by +0.30% when squeezed and by −0.36% when stretched, so d ln m/d ln V is −0.17.", "A slope of under 1 eV in the volume is within the method's error, so even its sign is unsure.", "The remaining notes are on the crystal's structure and ground state.", "In our tests on oxides of tetravalent or pentavalent Cr, so narrow a gap in r²SCAN with a U was typically a quarter of HSE06's. So it may be several times too narrow, though the only one that we could set against measurement was too wide."]}, "run_times": {"this_property": ["r²SCAN+U relaxation in a fixed cell, 7 runs (26 atoms, 108 k-points, spin-polarised): from 2.8 min (5 steps) to 6.5 min (4 steps) on 16 vCPUs, summing to 31 min.", "r²SCAN+U single point with band energies, 3 runs (26 atoms, 108 k-points, spin-polarised): from 49 s to 2.2 min (both of those: bands at 44 k-points) on 16 vCPUs, summing to 4.0 min.", "Together these used 9.2 vCPU-hours."]}}